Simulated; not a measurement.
{"formula": "CrO3", "space_group": "Ama2", "property": "Seebeck coefficient against doping and temperature", "of": {"carriers": "electrons"}, "method": {"name": "Boltzmann equation at a constant relaxation time, on HSE06's bands with spin–orbit coupling, as our own script fitted them to its levels and r²SCAN's", "program": "The DFT code and BoltzTraP2 26.3.1"}, "notes": ["BoltzTraP2 interpolated the bands from 245 k-points that symmetry leaves distinct, and misses further points near the edges by about 1 meV.", "Each mass is that of one parabolic band with as many electrons and the same conductivity or Seebeck coefficient.", "The values without an axis are for grains of all orientations side by side.", "While one sign of carrier conducts, the coefficient depends on how the relaxation time changes with energy, and not on its length. The second set of values has scattering in proportion to the density of states, which in doped crystals missed measurements by more, nearly always falling short, and sometimes had the wrong sign.", "Doping only moves the Fermi level in the static crystal's bands, which is crude at 10²¹ per cm³. Phonon drag and polarons are left out, and whether the crystal can be so doped or so heated isn't calculated.", "The remaining notes are on the crystal's structure and ground state.", "The gap in r²SCAN+rVV10 is typically 20 to 30% too narrow, by our tests."], "caution": "Some of these results are doubtful; see the notes after them.", "structure": {"cell": {"a": 5.684, "b": 8.253, "c": 4.683}, "sites": [["Cr", "4b", 0.25, 0.1033, 0], ["O", "4a", 0, 0, 0.1158], ["O", "4b", 0.25, 0.1192, 0.6679], ["O", "4b", 0.25, 0.2778, 0.1313]], "relaxed_in": "r²SCAN+rVV10", "starting_structure": "a calculated one from the Materials Project"}, "values": {"net_doping_per_cm3": [1e+18, 1e+19, 1e+20, 1e+21], "seebeck_coefficient_microvolt_per_K": {"300 K": [-791, -593, -394, -198], "600 K": [-842, -643, -445, -245], "900 K": [-865, -666, -468, -268]}, "seebeck_coefficient_with_scattering_by_density_of_states_microvolt_per_K": {"300 K": [-766, -568, -372, -187], "600 K": [-839, -641, -443, -246], "900 K": [-880, -682, -484, -286]}, "seebeck_coefficient_by_axis_microvolt_per_K": {"a": {"300 K": [-804, -605, -407, -211], "600 K": [-856, -658, -459, -260], "900 K": [-879, -680, -482, -282]}, "b": {"300 K": [-763, -564, -366, -168], "600 K": [-805, -607, -408, -207], "900 K": [-822, -624, -425, -224]}, "c": {"300 K": [-790, -592, -393, -196], "600 K": [-825, -627, -428, -226], "900 K": [-840, -641, -443, -241]}}, "conductivity_over_relaxation_time_1e18_per_ohm_m_s": {"300 K": [0.0042, 0.042, 0.42, 4.1], "600 K": [0.0037, 0.037, 0.37, 3.6], "900 K": [0.0033, 0.033, 0.33, 3.2]}, "conductivity_over_relaxation_time_by_axis_1e18_per_ohm_m_s": {"a": {"300 K": [0.0076, 0.076, 0.76, 7.6], "600 K": [0.0075, 0.075, 0.74, 7.4], "900 K": [0.007, 0.07, 0.7, 7.0]}, "b": {"300 K": [0.0033, 0.033, 0.33, 3.0], "600 K": [0.0023, 0.023, 0.22, 2.1], "900 K": [0.0017, 0.017, 0.17, 1.5]}, "c": {"300 K": [0.0018, 0.018, 0.18, 1.8], "600 K": [0.0015, 0.015, 0.15, 1.4], "900 K": [0.0012, 0.012, 0.12, 1.1]}}, "fermi_level_above_the_conduction_band_bottom_eV": {"300 K": [-0.18, -0.12, -0.06, 0.01], "600 K": [-0.4, -0.28, -0.16, -0.04], "900 K": [-0.64, -0.46, -0.28, -0.1]}, "conductivity_mass_in_electron_masses": {"300 K": [6.6, 6.6, 6.7, 6.8], "600 K": [7.5, 7.5, 7.6, 7.7], "900 K": [8.6, 8.6, 8.6, 8.8]}, "seebeck_mass_in_electron_masses": {"300 K": [10, 10, 10, 9.5], "600 K": [7.4, 7.4, 7.4, 7.0], "900 K": [5.9, 5.9, 5.9, 5.7]}, "highest_power_factor_over_relaxation_time_1e10_W_per_m_K2_s": {"300 K": 16, "600 K": 22, "900 K": 23}, "doping_at_that_power_factor_per_cm3": {"300 K": 1e+21, "600 K": 1e+21, "900 K": 1e+21}, "seebeck_coefficient_at_that_power_factor_microvolt_per_K": {"300 K": -198, "600 K": -245, "900 K": -268}, "gap_of_these_bands_eV": 3.41}, "ground_state": {"method": "r²SCAN+rVV10", "program": "dft", "energy_above_hull_meV_per_atom": 43, "magnetic_order": "none"}, "notes_on_the_results": {"notes": ["The electrons are so heavy that they may hop rather than move in bands, which the calculation assumes.", "The bands are r²SCAN's, corrected by a fit to HSE06's own levels at 82 k-points. Near the edges the fit misses a point that is left out of it by about 8 meV, on average.", "The bands have a gap of 3.41 eV, against a gap of 2.26 eV in r²SCAN with spin–orbit coupling.", "Within 0.3 eV of their bottom, the conduction bands have minima at a point near k = (0, 0.01, 0.39) (2 valleys) and at the zone-boundary point k = (0.5, 1, 0) (one valley, 0.27 eV higher). Here k is in the reciprocal axes of the conventional cell. Valleys with a barrier of under 15 meV between them count as one.", "The highest power factor is sought among the dopings of 10¹⁷ to 10²¹ per cm³ that give the coefficient the carriers' own sign, and leave the Fermi level within 0.5 eV of the gap. At 300, 600 and 900 K it is still rising at one of those limits."], "on_the_method": {"known_error": "In our only tests with gaps over 1 eV in r²SCAN, on three oxides and TiCoSb, whose gaps reach 2.2 eV, it fell short of all 14 measured coefficients, typically by a third."}}, "run_times": {"this_property": ["r²SCAN single point, 2 runs (8 atoms): 6 s (90 k-points) and 12 s (384 k-points) on 4 vCPUs (AMD EPYC).", "r²SCAN single point with band energies, 3 runs (8 atoms, 90 k-points): from 8 s (bands at 34 k-points) to 14 s (bands at 103 k-points) on 4 vCPUs (AMD EPYC), summing to 33 s.", "r²SCAN+SOC single point with band energies, 2 runs (8 atoms, 90 k-points): 14 s (bands at 76 k-points) and 24 s (bands at 192 k-points) on 16 vCPUs (AMD EPYC).", "r²SCAN+SOC single point with band energies, 2 runs (8 atoms, 90 k-points): 19 s (bands at 19 k-points) and 20 s (bands at 14 k-points) on 4 vCPUs (AMD EPYC).", "Gaussian-process model of a hybrid's correction to the bands, 4 runs: 2 to 5 s each on 4 vCPUs (AMD EPYC), summing to 12 s.", "HSE06+SOC single point with band energies, 3 runs (8 atoms, 48 k-points, light settings): from 88 s to 3.0 min (both of those: bands at 20 k-points) on 16 vCPUs (AMD EPYC), summing to 6.4 min.", "BoltzTraP2, band interpolation and Boltzmann transport (8 atoms, 18 bands, 245 irreducible k-points): 11 s on 4 vCPUs (AMD EPYC).", "BoltzTraP2, band interpolation and search for valleys (8 atoms, 18 bands, 245 irreducible k-points): 3 s on 4 vCPUs (AMD EPYC).", "Together these used 2.0 vCPU-hours."]}}